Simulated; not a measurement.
{"formula": "GeO2N", "space_group": "Pm", "property": "surface energy and band edges", "of": {"face": "(0 0 1)", "terminations": ["N, with N at 0.49 Å and O at 2.34 Å beneath it as cut", "O, with Ge at 0.85 Å, O at 1.22 Å, O at 2.45 Å, Ge at 2.81 Å, O at 3.68 Å and N at 5.53 Å beneath it as cut"]}, "method": {"name": "r²SCAN+rVV10 on a slab", "program": "dft"}, "notes": ["The cut breaks no bond between nearest neighbours.", "The slab's two sides differ, so its energy and stress are their means, and any pair of numbers is in the order of the terminations.", "The slab is bare and stoichiometric. A learned potential (PET-OMat) chose its cut.", "The remaining notes are on the crystal's structure and ground state.", "The gap in r²SCAN+rVV10 is typically 20 to 30% too narrow, by our tests."], "caution": "Some of these results are doubtful; see the notes after them.", "structure": {"cell": {"a": 4.896, "b": 2.972, "c": 8.047, "beta": 104.69}, "sites": [["Ge", "1a", 0, 0, 0], ["Ge", "1a", 0.3954, 0, 0.748], ["O", "1a", 0.0652, 0, 0.7953], ["O", "1a", 0.6303, 0, 0.9533], ["O", "1b", 0.1224, 0.5, 0.1113], ["O", "1b", 0.4326, 0.5, 0.6385], ["N", "1a", 0.6485, 0, 0.3488], ["N", "1a", 0.8746, 0, 0.4114]], "relaxed_in": "r²SCAN+rVV10", "starting_structure": "a calculated one from the Alexandria database", "slab": {"atoms": 24, "thickness_A": 23.4, "surface_cell": {"a": 2.97, "b": 4.9, "gamma": 90.0}}}, "values": {"mean_surface_energy_J_per_m2": null, "ionisation_energy_eV": null, "electron_affinity_eV": null}, "ground_state": {"method": "r²SCAN+rVV10", "program": "dft", "energy_above_hull_meV_per_atom": 147, "magnetic_order": "none"}, "notes_on_the_results": {"notes": ["As cut, the slab has an electric field inside, from a polar cut or from charge that passes between its sides, and it wasn't relaxed. Another termination of this face needn't have one. Such a field tilts a slab's levels, and makes its energy depend on its thickness. So its figures are unreliable, and none is given as a value."], "on_the_method": {"known_error": "None applies, since it gives no value."}}, "run_times": {"this_property": ["The learned potential PET-OMat, first guess at the structure, which DFT may not use (8 atoms): 13 s on 4 vCPUs (AMD EPYC).", "The learned potential PET-OMat, screening and relaxations of candidate slabs (at most 128 atoms, 13 faces): 11 min on 16 vCPUs (AMD EPYC).", "r²SCAN+rVV10 single point, 2 runs (24 atoms, 35 k-points, cell with vacuum): 7 to 10 s each on 16 vCPUs (Intel Xeon).", "r²SCAN+rVV10 single point (8 atoms, 140 k-points): 10 s on 4 vCPUs (Intel Xeon).", "r²SCAN+rVV10 single point with band energies, 2 runs (8 atoms, bands at 1 k-point): 7 s (50 k-points) and 8 s (60 k-points) on 4 vCPUs (Intel Xeon).", "HSE06 single point with band energies (8 atoms, 50 k-points, bands at 2 k-points): 13 s on 16 vCPUs (Intel Xeon).", "Together these used 3.2 vCPU-hours.", "These runs were for 2 cuts of its faces together."]}}